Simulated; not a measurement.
{"formula": "GaUBr6", "space_group": "C2/m", "property": "orbital make-up of the electronic states", "method": {"name": "r²SCAN+rVV10, with Löwdin's projections of the states", "program": "our DFT code", "known_error": "In our tests on 61 crystals, our DFT code and VASP agreed within 0.05 eV on a centre and 1 point on a share nine times in ten, but another choice of orbitals often changes a share by 10 to 60% of itself, and typically moves a centre by 0.1 eV, or by 0.3 for an early metal's d and 0.7 for a metal's p."}, "notes": ["Our DFT code projects the states on free atoms' orbitals, made orthogonal by Löwdin's method, and our own script averages over energy, so counts and shares are approximate.", "A shell's centre is the mean energy of the middle 80% of its filled states, over all its element's atoms, and its marks are the means around their 10% and 90% points. Its count includes its share of the bonds, so a formally empty shell has one too.", "Energies are from the valence-band top, and states are counted down to −12 eV, or −17 for Ga 4s, Ga 4p, U 6d and Br 4p. A shell may have gaps between its marks, so its centre is a mean and needn't be a level. Weight in a distant band can pull a mark far out, and the centre too.", "In reality the 5f states of U are much changed by spin–orbit coupling and by correlation, which are left out, so their figures are only a rough guide.", "The shares of the highest filled and the lowest empty state are means over any states that are degenerate with them. Those within 0.3 eV can differ, since a flatter band nearby can outweigh that state.", "The rest of the states lies in shells that aren't named, such as most elements' outer s, or in no orbital, as between the atoms. Most metals' empty p shells aren't projected on, so their neighbours' counts and shares take in part of that weight.", "The d shell of U is wide enough to take in part of the neighbours' states, so its weight in the filled states can be too high.", "These states are calculated without spin–orbit coupling, which would split Br 4p.", "The remaining notes are on the crystal's structure and ground state.", "A partly filled 5f shell has several states in r²SCAN, and a calculation can end in one that is up to 0.1 eV per atom above the lowest, with another gap and another ranking of the magnetic orders.", "The ground state's moments on uranium are the spins alone, without the orbital moments that spin–orbit coupling brings. The real moments on uranium, and their order, may be quite different, or they may vanish.", "r²SCAN puts the filled 5f levels of uranium too high and the empty ones too low, so the real gap may be much wider than r²SCAN's, as it was by 1.5 to 2 eV in our tests of three dioxides.", "r²SCAN+rVV10 can choose the wrong magnetic order, or give one to a crystal that really has none."], "structure": {"cell": {"a": 7.138, "b": 11.371, "c": 6.979, "beta": 105.84}, "sites": [["Ga", "2a", 0, 0, 0], ["U", "2d", 0, 0.5, 0.5], ["Br", "4i", 0.2442, 0, 0.7196], ["Br", "8j", 0.2165, 0.3364, 0.7431]], "relaxed_in": "r²SCAN+rVV10", "starting_structure": "a calculated one from the Alexandria database"}, "values": {"filled_shells": {"Ga 4s": {"electrons_per_atom": 1.9, "centre_eV": -2.96, "lower_mark_eV": -5.2, "upper_mark_eV": -0.1}, "Ga 4p": {"electrons_per_atom": 1.0, "centre_eV": null, "lower_mark_eV": null, "upper_mark_eV": -2.2}, "U 6d": {"electrons_per_atom": 2.5, "centre_eV": null, "lower_mark_eV": null, "upper_mark_eV": -1.9}, "U 5f": {"electrons_per_atom": 2.8, "centre_eV": -1.23, "lower_mark_eV": -2.4, "upper_mark_eV": -0.3}, "Br 4p": {"electrons_per_atom": 5.1, "centre_eV": -2.31, "lower_mark_eV": -3.7, "upper_mark_eV": -1.3}}, "shares_within_0.3_eV_of_the_valence_band_top_percent": {"Ga 4s": 38, "Br 4p": 35, "U 5f": 20, "U 6d": 3, "the rest": 3}, "shares_within_0.3_eV_of_the_conduction_band_bottom_percent": {"U 5f": 71, "Br 4p": 23, "Ga 4s": 2, "Ga 4p": 1, "the rest": 2}, "shares_of_the_highest_filled_state_percent": {"Br 4p": 32, "U 5f": 32, "Ga 4s": 32, "the rest": 3}, "shares_of_the_lowest_empty_state_percent": {"U 5f": 77, "Br 4p": 17, "Ga 4p": 2, "Ga 4s": 1, "the rest": 3}}, "ground_state": {"method": "r²SCAN+rVV10", "program": "our DFT code", "energy_above_hull_meV_per_atom": 139, "magnetic_order": "antiferromagnetic"}, "notes_on_the_results": {"notes": ["Part of Ga 4p lies far down, among the s bands, which pull its lower mark down to −14.4 eV, and can pull its centre too, which comes out at −5.00 eV, so neither is given as a value.", "Part of U 6d lies far down, among the s bands, which pull its lower mark down to −14.7 eV, and can pull its centre too, which comes out at −4.83 eV, so neither is given as a value."]}, "run_times": {"this_property": ["Our DFT code, r²SCAN+rVV10 single point with density of states (16 atoms, 48 k-points, 405-point k-mesh for the density of states, spin-polarised): 75 s on 16 vCPUs (AMD EPYC)."]}}